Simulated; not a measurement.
{"formula": "Cs2Rb2CdSb2", "space_group": "R-3m", "property": "Mössbauer parameters", "of": {"nucleus": "121Sb"}, "method": {"name": "r²SCAN+rVV10", "program": "dft", "known_error": "In our tests its isomer shifts missed 16 measured ones by 0.5 mm/s on average, and its quadrupole couplings missed 83 measured ones of various elements, three of them Sb's, by 10% in the median."}, "notes": ["The parameters are for atoms at rest. Velocities are for the γ ray of 37.13 keV. The coupling is eQVzz, for the ground level's tabulated quadrupole moment Q of −543 mb (Stone, IAEA, INDC(NDS)-0833, 2021).", "The isomer shift is against InSb, from the density at the nucleus by a straight line that is fitted to the measured shifts of 16 sites. In our tests that line put InSb itself at +0.47 mm/s, and not at zero. How well it ranks similar crystals hasn't been tested.", "Spin–orbit coupling is left out, which can move the gradients at and beside Sb. In our tests it moved some heavy elements' by next to nothing, and Bi's in Bi₂Se₃ by over half.", "The remaining notes are on the crystal's structure and ground state.", "Without spin–orbit coupling, a narrow gap in r²SCAN+rVV10 of a compound of Sb, Te, Hg or Tl can be too wide as well as too narrow."], "values": {"sites": {"Sb": {"isomer_shift_mm_per_s": 0.47, "quadrupole_coupling_mm_per_s": -6.98, "Vzz_1e21_V_per_m2": 15.9, "asymmetry": 0, "Vzz_axis": "along c (towards a neighbouring Cd)"}}}, "structure": {"cell": {"a": 6.315, "c": 31.448}, "sites": [["Cs", "6c", 0, 0, 0.206], ["Rb", "6c", 0, 0, 0.381], ["Cd", "3a", 0, 0, 0], ["Sb", "6c", 0, 0, 0.0842]], "relaxed_in": "r²SCAN+rVV10", "starting_structure": "a calculated one from the Open Quantum Materials Database"}, "ground_state": {"method": "r²SCAN+rVV10", "program": "dft", "energy_above_hull_meV_per_atom": 7, "magnetic_order": "none"}, "notes_on_the_results": {"notes": ["By Löwdin's projections, Sb's valence shell holds 1.71 s and 4.34 p electrons, of which the p orbital along the axis of Vzz holds 1.31 electrons, and the two across it 1.52 each on average. These counts move charge from anions to cations, so they compare only between sites with like neighbours, and to about 0.03 electron. In our tests such counts followed large changes of a gradient, but not always those of about 10%. In a few test crystals an s electron was worth about −19 mm/s of shift, and a p electron +1."]}, "run_times": {"this_property": ["r²SCAN+rVV10 single point with electric field gradients (7 atoms, 108 k-points): 25 s on 4 vCPUs (Intel Xeon).", "r²SCAN+rVV10 single point (7 atoms, 108 k-points): 21 s on 4 vCPUs (Intel Xeon).", "Together these used 3.1 vCPU-minutes."]}}